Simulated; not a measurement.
{"formula": "K3Hg2Cl7", "space_group": "I4/mmm", "property": "band gap", "method": {"name": "HSE06, without phonons or spin–orbit coupling, but for the values that name the coupling", "program": "dft", "known_error": "In our tests on 150 semiconductors to which it gave 1 to 4 eV, HSE06 missed the measured gap by 0.3 eV on average, and was up to about 1 eV too narrow in ionic ones."}, "notes": ["The change that spin–orbit coupling makes to the gap is from HSE06 made self-consistent with it.", "In our tests on 16 gaps under 4 eV, HSE06 with the coupling was 0.2 eV narrower than measured on average, and it can be 1 eV narrower in an ionic crystal.", "Coordinates of k are in the reciprocal axes of the conventional cell."], "structure": {"cell": {"a": 5.266, "c": 25.383}, "sites": [["K", "2a", 0, 0, 0], ["K", "4e", 0, 0, 0.1755], ["Hg", "4e", 0, 0, 0.3957], ["Cl", "2b", 0, 0, 0.5], ["Cl", "4e", 0, 0, 0.2955], ["Cl", "8g", 0, 0.5, 0.0963]], "relaxed_in": "r²SCAN+rVV10", "starting_structure": "a calculated one from the Alexandria database"}, "values": {"band_gap_eV": 1.69, "gap_type": "indirect", "valence_top_at": "zone-boundary point k = (0.5, 0, 0.5)", "conduction_bottom_at": "Γ", "least_direct_gap_eV": 3.0, "least_direct_gap_at": "Γ", "band_gap_with_spin_orbit_eV": 1.64, "least_direct_gap_with_spin_orbit_eV": 2.95}, "ground_state": {"method": "r²SCAN+rVV10", "program": "dft", "energy_above_hull_meV_per_atom": 62, "band_gap_eV": 1.03, "band_gap_with_spin_orbit_eV": 0.97, "magnetic_order": "none"}, "run_times": {"this_property": ["HSE06 single point with band energies, 2 runs (12 atoms): 10 s (25 k-points, bands at 2 k-points) and 46 s (75 k-points, bands at 4 k-points) on 16 vCPUs.", "HSE06+SOC single point with band energies (12 atoms, 25 k-points, bands at 2 k-points): 52 s on 32 vCPUs (Intel Xeon).", "Together these used 43 vCPU-minutes."]}}